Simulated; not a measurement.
{"step": "Ni(iPr-dad)* → Ni(CH3CH(CH3)NCHCHNC(CH3)CH3)* + H*", "abbreviations": {"iPr-dad": "1,4-diisopropyl-1,4-diazabutadiene, C8H16N2"}, "face": "Ni₂Al₃(10-11)", "about": "Part of a network of reactions for the thermal atomic layer deposition of Ni2Al3 on itself. The slab was cut from the crystal at rev-vdW-DF2's lattice (a = 4.023, c = 4.895 Å), and is 8.5 Å thick, with its lowest 56% of atoms held and Al outermost. In rev-vdW-DF2 it had the lowest surface energy of 27 endings of 9 low-index faces that aren't polar, each in its smallest cell, at chemical potentials midway between those of the film's equilibria with its two neighbouring solids. In rev-vdW-DF2's tests of this slab with Cl, CO and an adatom, a finer k-mesh than the energies' moved an energy of adsorption by up to 0.01 eV (0.9%), a wider cell (where the site was the same) by 0.01 eV (0.9%), and more held layers by 0.04 eV (2.9%), where the percentages are of those energies' mean size.", "method": "Plane-wave PAW DFT in our DFT code. rev-vdW-DF2 made the structures and vibrations, from starts that learned potentials proposed, and r²SCAN+rVV10, optB88-vdW and RPBE are single points on those structures. optB88-vdW is close kin to rev-vdW-DF2, so their agreement shows little, and RPBE has no dispersion, so it binds large fragments too weakly. A star marks what is adsorbed. Each fragment is alone in its cell on a clean face, where a film that grows is crowded and rough. Energies are electronic, with no zero-point energy unless they say so. The slab is Al96Ni48, with its lowest 80 atoms held, in a cell of 1.93 nm² by 27.5 Å, with a dipole correction. Its k-mesh is 2×2 shifted for structures and 3×3 for energies, which are extrapolated from a Gaussian smearing of 0.2 eV. Each energy had a search for lower electronic states. rev-vdW-DF2's also tested for a magnet, and the other methods have spin only where it found one. Wavenumbers are with the slab held still, so by the reduced mass the stretch of a bond to one of its atoms is too low, by up to about half where that atom is much the lighter. Reactants and products are each at their lowest found, and apart, from runs that aren't among those timed here. Atoms count as bonded within 1.22 times the sum of their covalent radii plus 0.1 Å, and hollows of different stacking aren't told apart.", "search": "The learned potential PET-MAD began 18 scans and 40 guesses with the bonds half made, and refined the lowest, which it also tried at 24 other places. Another learned potential climbed from 32 copies of the lowest tops. DFT tried 2 of the lowest paths, and a lower one may exist. Moves between sites and conformers are taken to be faster than the step. One calculator jumped between all these structures, which is the likely cause of any warning on its trajectory's energy.", "known_errors": ["Against 15 barriers of small molecules on Ru, Rh, Ir and NiAl, derived from measurements (three are those of functionals that match molecular beams, one of them RPBE), the mean absolute error was 0.41 eV (46% of the mean size) in rev-vdW-DF2, 0.50 (55%) in r²SCAN+rVV10, 0.35 (39%) in optB88-vdW and 0.16 (18%) in RPBE. On average rev-vdW-DF2 put the 7 from the gas 0.56 eV (77%) too low, the 5 splittings on the surface 0.29 eV (31%) too low and the 3 recombinations 0.28 eV (22%) too high. In rev-vdW-DF2, 29 differences between them of over 0.2 eV (0.87 on average) were 58% off, and 86% had the right sign. So rev-vdW-DF2 missed our pass mark (0.2 eV and 25%, with differences under 50% off and 85% right in sign). RPBE met it. Trends between faces are barely tested. No measured case had a halogen, a precursor or a large ligand, or was on Mo or a silicide.", "In all 26 whole reactions that were checked against tabulated enthalpies (of metal halides, carbonyls and RuO₄), all four methods put the way from the gaseous precursor to the film too far uphill, by a mean 1.6 to 1.9 eV a molecule (47% to 57% of the mean size). Their spread doesn't show this error, and how it's shared among the steps is unknown.", "A random 162 steps were searched again on PET-MAD alone, about three times as hard and from another seed. In rev-vdW-DF2 its top was over 0.1 eV lower (about 14% of a typical barrier) in 24, and that much higher in 11. Only 10 of the lower ones were converged saddles that lead to the products, and those were at most 0.5 eV lower.", "As a test of the program alone, VASP made r²SCAN+rVV10 single points on the same structures for 1099 steps of smaller fragments without spin. Its barriers differed from our DFT code's by a mean 0.004 eV (0.6% of their mean size), and by at most 0.03."], "outcome": "The top is a saddle that was converged on DFT's forces, with a negative curvature along its mode. DFT relaxations from its two sides gave the structures before and after it. Those could stop at 0.05 eV/Å, so either may be a shelf and no true minimum.", "top_above_the_reactants_eV": {"rev-vdW-DF2": 0.89, "r²SCAN+rVV10": 0.85, "optB88-vdW": 0.89, "RPBE": 0.93, "range": "0.08 eV, 9% of their mean size (0.04 eV without RPBE)"}, "reaction_energy_eV": {"rev-vdW-DF2": 0.18, "r²SCAN+rVV10": 0.12, "optB88-vdW": 0.15, "RPBE": 0.42, "range": "0.30 eV, 138% of their mean size (0.06 eV without RPBE)", "signs": "agree"}, "rates": {"about": "By transition-state theory, at kT/h over the highest in free energy of the top and the two sides, with no tunnelling, diffusion or count of equivalent paths. Where two fragments meet, a constant is per site, and is to be multiplied by both coverages. The adsorbate's atoms vibrate harmonically on a rigid slab, with imaginary modes and those under 50 cm⁻¹ raised to that, which understates the entropy of what is loosely bound.", "°C": [200, 300, 400], "forward": {"rev-vdW-DF2_zero_point_change_to_the_top_eV": -0.17, "rev-vdW-DF2_prefactor_over_the_top_at_300_°C_per_s": "7.1e+12", "log10_rate_constant_per_s": {"rev-vdW-DF2": [5.2, 6.6, 7.6], "r²SCAN+rVV10": [5.6, 6.9, 7.9], "optB88-vdW": [5.1, 6.5, 7.5], "RPBE": [4.7, 6.2, 7.2], "range": [0.9, 0.7, 0.7], "range_without_RPBE": [0.5, 0.4, 0.4]}}, "backward": {"rev-vdW-DF2_zero_point_change_to_the_top_eV": 0.02, "rev-vdW-DF2_prefactor_over_the_top_at_300_°C_per_s": "1.9e+13", "log10_rate_constant_per_s": {"rev-vdW-DF2": [5.6, 6.9, 7.9], "r²SCAN+rVV10": [5.3, 6.7, 7.7], "optB88-vdW": [5.2, 6.6, 7.6], "RPBE": [7.6, 8.6, 9.3], "range": [2.4, 2.0, 1.7], "range_without_RPBE": [0.4, 0.3, 0.3]}}}, "in_rev-vdW-DF2": {"apart": {"Ni(iPr-dad)*": "Ni to 4 Al; C to 1 Al; N to 2 Al", "Ni(CH3CH(CH3)NCHCHNC(CH3)CH3)*": "Ni to 4 Al; C to 1 Al; N to 1 Al (×2)", "H*": "H to 1 Al"}, "along_the_path": {"before": {"eV_against_the_top_on_the_structures_mesh": -0.78, "parting_C6–H7_Å": 1.11, "bonded": "Ni to 4 Al; N to 1 Al (×2)"}, "top": {"eV_against_the_top_on_the_structures_mesh": 0.0, "parting_C6–H7_Å": 1.72, "bonded": "Ni to 4 Al; H to 1 Al; N to 1 Al"}, "after": {"eV_against_the_top_on_the_structures_mesh": -0.22, "parting_C6–H7_Å": 2.79, "bonded": "Ni to 4 Al; H to 1 Al; N to 1 Al"}}, "at_the_top": {"bonds_to_the_slab_Å": {"Ni1–Al(s)": [2.35, 2.37, 2.46, 2.46], "H7–Al(s)": [1.69], "N17–Al(s)": [1.94]}, "own_bonds_Å": {"C2–C6": 1.51, "C6–C8": 1.5, "Ni1–N12": 2.01, "C6–N12": 1.35, "N12–C13": 1.4, "C13–C15": 1.35, "Ni1–N17": 2.09, "C15–N17": 1.41, "N17–C18": 1.5, "C18–C20": 1.53, "C18–C24": 1.53}, "bader_charge_e": -2.69, "bader_charges_e": {"Ni1": -1.23, "C2": 0.03, "C6": 0.52, "C8": 0.02, "N12": -1.16, "C13": 0.31, "C15": 0.3, "N17": -1.31, "C18": 0.33, "C20": 0.01, "C24": 0.02}, "work_function_eV": {"clean": 3.88, "with_it": 3.47}, "largest_move_of_a_slab_atom_Å": 0.39, "wavenumbers_cm-1": "487i 57 61 63 80 108 132 146 152 164 194 197 208 217 226 251 252 261 283 312 342 392 412 466 500 526 583 623 691 744 749 812 850 855 893 911 917 929 967 994 1003 1034 1103 1106 1128 1150 1200 1236 1297 1299 1323 1336 1340 1351 1358 1361 1402 1410 1420 1423 1429 1438 1445 1449 1491 1573 2882 2899 2920 2921 2923 2951 2985 2988 2993 3000 3006 3010 3029 3034 3086", "structure_Å": "Ni1 0.00 0.00 1.51; C2 -1.22 -3.51 3.95; H3 -1.35 -3.04 4.94; H4 -2.21 -3.70 3.52; H5 -0.72 -4.48 4.09; C6 -0.37 -2.63 3.06; H7 -0.50 -3.73 1.75; C8 1.11 -2.79 3.19; H9 1.41 -3.85 3.14; H10 1.65 -2.21 2.42; H11 1.43 -2.39 4.17; N12 -0.81 -1.41 2.67; C13 -2.10 -0.99 3.02; H14 -2.80 -1.68 3.50; C15 -2.46 0.30 2.81; H16 -3.42 0.67 3.18; N17 -1.58 1.20 2.17; C18 -1.21 2.40 2.98; H19 -0.69 3.08 2.28; C20 -2.43 3.14 3.54; H21 -2.91 2.57 4.35; H22 -3.18 3.33 2.76; H23 -2.11 4.10 3.96; C24 -0.23 2.01 4.09; H25 -0.68 1.28 4.77; H26 0.07 2.90 4.67; H27 0.68 1.56 3.65; Al(s) -0.99 -1.40 -0.13; Al(s) 1.07 1.66 0.05; Al(s) -1.65 1.30 0.23; Al(s) 1.65 -0.91 0.09; Al(s) -0.61 -4.15 0.11"}}, "notes": ["Whatever has over nine atoms other than H is in a wider cell than the rest. Each energy is taken against its own cell's clean slab."], "run_times": ["a search for a fragment's poses with the learned potential PET-MAD (171 atoms): 1,779 s on 16 vCPUs (AMD EPYC).", "a search for a step's saddles with the learned potential PET-MAD (171 atoms): 1,804 s on 16 vCPUs (AMD EPYC).", "rev-vdW-DF2 search for a saddle and its ends in our DFT code, with the learned potential PET-MAD choosing the steps (171 atoms): 1,478 s on 16 vCPUs (AMD EPYC).", "rev-vdW-DF2 relaxation of a slab in our DFT code (144 atoms): 128 s on 16 vCPUs (Intel Xeon).", "rev-vdW-DF2 single point on a slab in our DFT code, with a search for lower electronic states, 2 runs (144 atoms): 99 to 707 s each on 16 vCPUs (AMD EPYC, Intel Xeon).", "r²SCAN+rVV10 single point on a slab in our DFT code, with a search for lower electronic states, 2 runs (144 to 171 atoms): 380 to 732 s each on 16 vCPUs (Intel Xeon).", "optB88-vdW single point on a slab in our DFT code, with a search for lower electronic states, 2 runs (144 to 171 atoms): 102 to 209 s each on 16 vCPUs (AMD EPYC, Intel Xeon).", "RPBE single point on a slab in our DFT code, with a search for lower electronic states, 2 runs (144 to 171 atoms): 76 to 159 s each on 16 vCPUs (AMD EPYC, Intel Xeon).", "searches for saddles and their ends with a learned potential, and not DFT (171 atoms): 25 s on one shared H100.", "a run of our DFT code that needed more memory (171 atoms): 274 s on 16 vCPUs (AMD EPYC).", "rev-vdW-DF2 single point on a slab in our DFT code, with a search for lower electronic states (171 atoms): 971 s on 32 vCPUs (Intel Xeon).", "rev-vdW-DF2 force constants of an adsorbate by finite differences in our DFT code, 5 runs (171 atoms): 1,177 to 3,588 s each on 16 vCPUs (AMD EPYC, Intel Xeon)."]}